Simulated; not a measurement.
{"formula": "Rb4K2BiAs", "space_group": "P-6m2", "property": "refractive index and optical absorption", "method": {"name": "r²SCAN+rVV10 by independent particles, moved to HSE06's gap, without excitons, local fields, phonons or spin–orbit coupling", "program": "dft", "known_error": "In our test on PbTe, whose gap spin–orbit coupling nearly closes, this method falsely made it a solar cell of 28% efficiency."}, "notes": ["If p, d or f levels of Bi form a band edge, spin–orbit coupling mixes them, which can brighten a weak or forbidden transition, though not one that parity forbids, and can shrink the spread between polarisations.", "The remaining notes are on the crystal's structure and ground state.", "Without spin–orbit coupling, the gap in r²SCAN+rVV10 of a compound of Pb, Bi or Po can be far wider than the real one, as it is in PbTe and Bi₂Te₃.", "With spin–orbit coupling a gap in r²SCAN+rVV10 is usually too narrow, so it needn't be nearer the real one than the gap without."], "caution": "Some of these results are doubtful; see the notes after them.", "values": {"refractive_index_at_long_wavelengths": 2.7, "electronic_permittivity": 7.31, "refractive_index_at_589_nm": 2.41, "refractive_index_at_589_nm_by_polarisation": {"across c": 2.5, "along c": 2.22}, "birefringence_at_long_wavelengths": 0.192, "birefringence_at_589_nm": 0.284, "abbe_number": null, "onset_of_direct_absorption_at_1_per_μm_eV": 0.69, "onset_above_band_gap_eV": 0.25, "onset_of_direct_absorption_at_10_per_μm_eV": 1.76, "direct_absorption_at_589_nm_per_μm": 29, "efficiency_of_an_ideal_solar_cell_0.5_μm_thick_by_direct_absorption_percent": 10.2}, "structure": {"cell": {"a": 6.041, "c": 11.082}, "sites": [["Rb", "2g", 0, 0, 0.3403], ["Rb", "2h", "1/3", "2/3", 0.1752], ["K", "1e", "2/3", "1/3", 0], ["K", "1f", "2/3", "1/3", 0.5], ["Bi", "1a", 0, 0, 0], ["As", "1d", "1/3", "2/3", 0.5]], "relaxed_in": "r²SCAN+rVV10", "starting_structure": "a calculated one from the Open Quantum Materials Database"}, "ground_state": {"method": "r²SCAN+rVV10", "program": "dft", "energy_above_hull_meV_per_atom": 12, "magnetic_order": "none"}, "notes_on_the_results": {"notes": ["Spin–orbit coupling takes much of HSE06's gap, so this spectrum, which lacks it, may be far from the real one.", "Every transition is moved up by 0.17 eV, which makes the least direct gap 0.52 eV, as in HSE06. The band gap in HSE06 is 0.43 eV, and without phonons nothing is absorbed between the two.", "The transition across r²SCAN+rVV10's least direct gap, at Γ, is weak: its Kane energy 2|p|²/m is 0.06 eV, as a mean over polarisations (0.09 across c and 0.00 along c). That is summed over the 2 transitions within about 0.03 eV of the lowest. The first transition at that point whose mean Kane energy is 1 eV or more lies 0.07 eV higher.", "Some polarisation reaches 1 per μm at 0.61 eV, and at 0.75 eV all of them do, a spread of 0.14 eV. By axis, it is first reached at 0.75 eV across c and 0.61 eV along c.", "Up to 8 eV, the mean ε₂, smoothed by 0.1 eV, has peaks of 8.0 at 2.0 eV, 7.0 at 3.4 eV and 2.6 at 6.8 eV.", "Light of 589 nm lies above the direct gap, so the index there is the real part of a complex one, which we haven't tested and which can change fast with the wavelength. The mean index doesn't rise from 656 nm to 486, where it is 3.48 and 2.63, so it has no Abbe number.", "Sunlight (AM1.5G) offers 66.8 mA/cm² above the band gap of 0.43 eV, of which a film 500 nm thick on a mirror, with no reflection at its front, absorbs 60.3 by direct transitions. With only the radiative loss of a perfect absorber with that gap, a film's efficiency would be 10.2%.", "Spin–orbit coupling, which is left out, narrows the least direct gap by 0.41 eV, and may move the onsets by as much. A solar cell's efficiency could be far from this one.", "Spin–orbit coupling may invert these bands, which would make this spectrum's edge false.", "The onsets share the error of HSE06's gap. In our tests on 27 semiconductors to which it gave under 1 eV, HSE06 missed the measured gap by 0.2 eV on average.", "The remaining notes are on the crystal's structure and ground state.", "Spin–orbit coupling takes the ground state's density of states at the Fermi level from 0.00 to 0.19 per eV per atom."]}, "run_times": {"this_property": ["HSE06 single point with band energies, 2 runs (8 atoms, 75 k-points): 61 s (bands at 3 k-points) and 77 s (bands at 5 k-points) on 16 vCPUs (Intel Xeon).", "r²SCAN+rVV10 single point with independent-particle optics (8 atoms, 144 k-points, 100 bands, k·p interpolation between the k-points): 56 s on 4 vCPUs (Intel Xeon).", "r²SCAN+rVV10 single point with independent-particle optics (8 atoms, 144 k-points, 1 k-point for the optics, 12 empty bands): 45 s on 4 vCPUs (Intel Xeon).", "Together these used 44 vCPU-minutes."]}}